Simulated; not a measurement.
{"formula": "Li2Zr2Pt2GaAl", "space_group": "P-4m2", "property": "Bader charges", "method": {"name": "r²SCAN, with Bader's analysis of the density", "program": "our DFT code", "known_error": "In our tests on over 100 crystals, our DFT code's and VASP's mean charges of an element differed by 0.01 e in the median, and by about 0.3 e at most, in perchlorates, where our DFT code's match a calculation with all the electrons."}, "notes": ["A Bader charge is not an oxidation state: in a salt it's usually smaller, and in an alloy it also counts how the atoms share the space.", "Our own script averages the atoms' charges, and gives any maximum of the density on a bond between two like atoms of a non-metal or metalloid to those atoms.", "The values leave out spin–orbit coupling.", "The remaining notes are on the crystal's structure and ground state.", "In an intermetallic compound, boride, carbide or silicide of a transition metal, the gap in r²SCAN can be too wide as well as too narrow."], "values": {"mean_charges_e": {"Li": 0.83, "Zr": 1.56, "Pt": -2.91, "Ga": -0.22, "Al": 1.26}, "mean_basin_volumes_Å3": {"Li": 3.2, "Zr": 14.6, "Pt": 31.0, "Ga": 18.1, "Al": 10.6}}, "structure": {"cell": {"a": 4.469, "c": 6.324}, "sites": [["Li", "2g", 0, 0.5, 0.2463], ["Zr", "1a", 0, 0, 0], ["Zr", "1c", 0.5, 0.5, 0.5], ["Pt", "2g", 0, 0.5, 0.746], ["Ga", "1b", 0.5, 0.5, 0], ["Al", "1d", 0, 0, 0.5]], "relaxed_in": "r²SCAN", "starting_structure": "a calculated one from the Open Quantum Materials Database"}, "ground_state": {"method": "r²SCAN", "program": "our DFT code", "energy_above_hull_meV_per_atom": 0, "magnetic_order": "none"}, "run_times": {"this_property": ["Our DFT code, r²SCAN single point with Bader charges (8 atoms, 294 k-points): 27 s on 4 vCPUs (Intel Xeon)."]}}